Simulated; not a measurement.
{"formula": "FeNi2PdPt", "space_group": "P2_1/m", "property": "orbital make-up of the electronic states", "method": {"name": "r²SCAN, with Löwdin's projections of the states", "program": "our DFT code", "known_error": "In our tests on 61 crystals, our DFT code and VASP agreed within 0.05 eV on a centre and 1 point on a share nine times in ten, but another choice of orbitals often changes a share by 10 to 60% of itself, and typically moves a centre by 0.1 eV, or by 0.3 for an early metal's d and 0.7 for a metal's p."}, "notes": ["Our DFT code projects the states on free atoms' orbitals, made orthogonal by Löwdin's method, and our own script averages over energy, so counts and shares are approximate.", "A shell's centre is the mean energy of the middle 80% of its filled states, over all its element's atoms, and its marks are the means around their 10% and 90% points. Its count includes its share of the bonds, so a formally empty shell has one too.", "Energies are from the Fermi level, and states are counted down to −12 eV. A shell may have gaps between its marks, so its centre is a mean and needn't be a level. Weight in a distant band can pull a mark far out, and the centre too.", "Densities of states are of both spins, and are converged to about 5%, except beside narrow peaks and in dips. Those at the Fermi level are averaged over about 0.1 eV, so beside a steep edge they take in its tail.", "The rest of the states lies in shells that aren't named, such as most elements' outer s, or in no orbital, as between the atoms. Most metals' empty p shells aren't projected on, so their neighbours' counts and shares take in part of that weight.", "These states are calculated without spin–orbit coupling, which would split Pt 5d.", "The remaining notes are on the crystal's structure and ground state.", "r²SCAN puts the magnetic metals Cr, Fe and Co too low in energy beside many of their compounds, so one that has been made can seem unstable, most of all where that element is among its competing phases.", "r²SCAN can give a metal moments that are too large, or that the real one lacks, and can choose the wrong order."], "values": {"filled_shells": {"Fe 3d": {"electrons_per_atom": 6.5, "centre_eV": -3.67, "lower_mark_eV": -5.5, "upper_mark_eV": -1.2}, "Ni 3d": {"electrons_per_atom": 8.8, "centre_eV": -2.3, "lower_mark_eV": -4.3, "upper_mark_eV": -0.9}, "Pd 4d": {"electrons_per_atom": 9.3, "centre_eV": -3.31, "lower_mark_eV": -5.6, "upper_mark_eV": -1.1}, "Pt 5d": {"electrons_per_atom": 9.1, "centre_eV": -3.58, "lower_mark_eV": -5.8, "upper_mark_eV": -1.0}}, "states_at_the_fermi_level_per_eV_per_atom": 0.86, "mean_states_per_eV_per_atom_in_ranges_from_the_fermi_level": {"−1.5 to 0 eV": 1.28, "−0.3 to 0 eV": 0.75, "0 to 0.3 eV": 0.99, "0 to 1.5 eV": 0.85}, "shares_at_the_fermi_level_percent": {"Ni 3d": 48, "Pd 4d": 13, "Fe 3d": 13, "Pt 5d": 12, "the rest": 14}, "states_at_the_fermi_level_per_eV_per_atom_of_its_element": {"Fe 3d": 0.54, "Ni 3d": 1.02, "Pd 4d": 0.56, "Pt 5d": 0.53}}, "structure": {"cell": {"a": 4.463, "b": 4.265, "c": 7.104, "beta": 107.99}, "sites": [["Fe", "2e", 0.237, 0.25, 0.3195], ["Ni", "2e", 0.4093, 0.25, 0.6765], ["Ni", "2e", 0.8293, 0.25, 0.497], ["Pd", "2e", 0.6184, 0.25, 0.1184], ["Pt", "2e", -0.0011, 0.25, 0.8736]], "relaxed_in": "r²SCAN", "starting_structure": "a calculated one from the Alexandria database"}, "ground_state": {"method": "r²SCAN", "program": "our DFT code", "energy_above_hull_meV_per_atom": 100, "magnetic_order": "ferromagnetic"}, "repeats": [{"of": "the analysis of the shells", "report": ["Our own script projected VASP's r²SCAN states of our DFT code's structure on free atoms' orbitals, made orthogonal by Löwdin's method, so counts and shares are approximate.", "Filled states per atom, of the shells that this analysis covers, with their centre, and in brackets their mean energies around the 10% and the 90% mark: Fe 3d, 6.5 electrons at −3.68 eV (−5.53 to −1.18); Ni 3d, 8.8 electrons at −2.31 eV (−4.34 to −0.88); Pd 4d, 9.3 electrons at −3.31 eV (−5.56 to −1.10); Pt 5d, 9.1 electrons at −3.58 eV (−5.77 to −1.04).", "Energies are from the Fermi level, and states are counted down to −12 eV. A shell may have gaps between its marks, and a little weight in a distant band can pull either one far out."]}, {"of": "the analysis of the Fermi level", "report": ["Our own script projected VASP's r²SCAN states of our DFT code's structure on free atoms' orbitals, made orthogonal by Löwdin's method, so counts and shares are approximate.", "States at the Fermi level, per eV and per atom of each element: Fe 3d 0.532, Ni 3d 0.997, Pd 4d 0.548 and Pt 5d 0.516. So the states there are 13% Fe 3d, 47% Ni 3d, 13% Pd 4d, 12% Pt 5d and 15% in other orbitals.", "All the states, of both spins, per eV and atom: 0.840 at the Fermi level. Below it they average 0.745 over 0.3 eV and 1.276 over 1.5 eV, and above it 0.998 and 0.856.", "Within 1.5 eV of the Fermi level, and averaged over about 0.1 eV, that density is highest (2.15) at the lower end of that range. It is lowest (0.47) at the upper end of that range."]}], "notes_on_the_results": {"notes": ["Within 1.5 eV of the Fermi level the density of states, per eV and atom and averaged over about 0.1 eV, is highest (2.16) at the lower end of that range. Within 1.5 eV of the Fermi level it is lowest (0.47) at the upper end of that range."]}, "run_times": {"this_property": ["Our DFT code, r²SCAN single point with density of states (10 atoms, 432 k-points, 2,560-point k-mesh for the density of states, spin-polarised): 4.1 min on 16 vCPUs (Intel Xeon)."]}}